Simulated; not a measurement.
{"formula": "Na2SrNpTe4", "space_group": "P2/m", "property": "magnetic ground state among collinear orders", "method": {"name": "r²SCAN+rVV10", "program": "dft", "known_error": "On compounds of Ce, Yb and the actinides in our tests, it told rightly whether a magnet has a net moment or is an antiferromagnet in 29 of 41, and gave moments to 30 of 43 that have no magnetic order."}, "notes": ["The moments are spins alone, and a site's is that within a sphere whose radius is about 0.4 of its atom's shortest bond.", "A label such as Te1 counts that element's sites, in the structure's order.", "The values with spin–orbit coupling rest on a further run, with no atom moved and the spins started along c. All the others leave it out. A small change in an actinide's spin doesn't show that the coupling matters little.", "A partly filled 5f shell has several states in r²SCAN, and a calculation can end in one that is up to 0.1 eV per atom above the lowest, with another gap and another ranking of the magnetic orders.", "The moments on neptunium are the spins alone, without the orbital moment, which opposes the spin and is usually as large or larger. The real moments on neptunium, and their order, may be quite different, or they may vanish.", "With spin–orbit coupling a gap in r²SCAN+rVV10 is usually too narrow, so it needn't be nearer the real one than the gap without."], "caution": "Some of these results are doubtful; see the notes after them.", "values": {"magnetic_order": "antiferromagnetic", "kind_of_order_is_decided_in_this_method": true, "net_moment_μB_per_formula_unit": 0.0, "site_moments_μB": {"Np": [3.31, -3.31], "Te1": [0.07, -0.07], "Te2": [0.08, -0.08]}, "with_spin_orbit": {"sizes_of_spin_moments_μB": {"Np": 3.14}}, "without_it_on_the_same_k_points": {"sizes_of_spin_moments_μB": {"Np": 3.31}}, "list_of_orders": [{"order": "the ground state's order (spins opposed in none of the Np–Np pairs at 4.53 Å, all at 7.74 Å and none at 8.01 Å)", "energy_meV_per_magnetic_atom": -5.9}, {"order": "spins opposed in none of the Np–Np pairs at 4.53 Å, all at 7.74 Å and all at 8.01 Å", "energy_meV_per_magnetic_atom": -4.9}, {"order": "spins opposed in all of the Np–Np pairs at 4.53 Å, none at 7.74 Å and all at 8.01 Å", "energy_meV_per_magnetic_atom": -2.0}, {"order": "spins opposed in all of the Np–Np pairs at 4.53 Å, none at 7.74 Å and none at 8.01 Å", "energy_meV_per_magnetic_atom": -0.9}, {"order": "parallel spins", "energy_meV_per_magnetic_atom": 0}]}, "structure": {"cell": {"a": 7.744, "b": 4.528, "c": 8.013, "beta": 109.05}, "sites": [["Na", "1a", 0, 0, 0], ["Na", "1f", 0, 0.5, 0.5], ["Sr", "1e", 0.5, 0.5, 0], ["Np", "1g", 0.5, 0, 0.5], ["Te", "2m", 0.2573, 0, 0.731], ["Te", "2n", 0.2623, 0.5, 0.2692]], "relaxed_in": "r²SCAN+rVV10", "starting_structure": "a calculated one from the Alexandria database"}, "ground_state": {"method": "r²SCAN+rVV10", "program": "dft", "energy_above_hull_meV_per_atom": 49}, "notes_on_the_results": {"notes": ["By their coarse meshes of k-points, the list's energies can be several meV off.", "Spins are parallel out to 4.53 Å, and opposed in all of the Np–Np pairs at 7.74 Å and in none at 8.01 Å. The spins form alternating (100) layers, 7.3 Å apart.", "This is the lowest state found from eight collinear starts. The list's distances and energies, per Np, are from rougher runs with fewer k-points, on the structure relaxed from parallel spins. With the full k-points, and relaxed only where that promised a gain, this state lies 6.0 meV per Np below parallel spins. Relaxing this order promised next to no gain, so its structure is the one to which the parallel start relaxed. The list leaves out further states, from +0.7 up.", "In r²SCAN+rVV10, a gap as narrow as this crystal's is often half the real one, or less."]}}